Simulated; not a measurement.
{"formula": "BeZnSi2P4", "space_group": "I-4", "property": "point defect", "of": {"defect": "Ni on Zn's site"}, "method": {"name": "HSE06 supercell at one k-point, with the atoms held where r²SCAN left them after a search in PBEsol, and corrected for its size", "program": "VASP 6.6.1, with our DFT code for the band gap and the permittivities, and pydefect 0.10.1 for the correction", "known_error": "Twelve levels of V to Ni in five semiconductors, none an oxide or halide, lay 0.2 eV too near the valence band on average and up to 0.75."}, "notes": ["Charges from +2 to −2 were calculated, in a supercell of 48 atoms whose images lie 9.8 Å apart. There, at one mean-value k-point, away from Γ, VASP relaxed 22 defect structures with PBEsol, and then, with r²SCAN, the best at each charge that the defect held. A relaxation stops, often at its first step in the second functional, once it is predicted to gain under 4 meV more in the first or 8 meV in the second, and that gain is counted. One that runs out of steps may have up to 50 meV left. The size correction (after Kumagai and Oba) uses a static permittivity of 10.5 to 10.8 by axis.", "VASP then ran HSE06 on five of the defect's structures and on the perfect cell, with the atoms held. Those are the states that were stable in r²SCAN or might become so, with any other spin that lay lowest in PBEsol but that neither of the two could hold, and the hybrid hasn't tested any other charge. The valence-band top is the perfect cell's highest level, moved by r²SCAN's step from its k-point to the true top, and the gap of 2.0 eV is HSE06's by our DFT code.", "Where Ni has a partly filled d or f shell, its levels are less sure, since its structures and spins come from semilocal functionals, and a hybrid too can misplace such a shell.", "An electron that might trap itself beside it wasn't sought. Only the nearest neighbours are listed, so longer bonds may be left out.", "The remaining notes are on the crystal's structure and ground state.", "The gap in r²SCAN is typically 20 to 30% too narrow, by our tests."], "caution": "Some of these results are doubtful; see the notes after them.", "structure": {"cell": {"a": 5.242, "c": 10.356}, "sites": [["Be", "2a", 0, 0, 0], ["Zn", "2c", 0, 0.5, 0.25], ["Si", "2b", 0, 0, 0.5], ["Si", "2d", 0, 0.5, 0.75], ["P", "8g", 0.2372, 0.2519, 0.8803]], "relaxed_in": "r²SCAN", "starting_structure": "a calculated one from the Open Quantum Materials Database"}, "values": {"host_band_gap_eV": 1.97, "stable_charges": [1, 0, -1], "transition_levels": [{"charges": "+1/0", "above_valence_band_eV": 0.06, "below_conduction_band_eV": 1.91}, {"charges": "0/-1", "above_valence_band_eV": 1.17, "below_conduction_band_eV": 0.8}]}, "ground_state": {"method": "r²SCAN", "program": "our DFT code", "energy_above_hull_meV_per_atom": 10, "magnetic_order": "none"}, "notes_on_the_results": {"notes": ["As the Fermi level rises through the gap, the defect's charge goes from +1 to 0, then −1. (+1/0) lies 0.06 eV above the valence-band top and 1.91 eV below the conduction-band bottom. (0/−1) lies 1.17 eV above the valence-band top and 0.80 eV below the conduction-band bottom.", "Counting from the valence-band top, the study from r²SCAN's energies, in the same gap, has (+1/0) at 0.36 eV; (0/−1) at 1.19 eV; (−1/−2) at 1.90 eV.", "At a charge of 0, with two unpaired electrons and 81% of the atoms' spin on one Ni, it has 4 P at 2.24 to 2.27 Å, where Zn had 4 P at 2.34 Å. At a charge of −1, with one unpaired electron and 90% of the atoms' spin on one Ni, it has 4 P at 2.23 Å, where Zn had 4 P at 2.34 Å. At a charge of +1, with three unpaired electrons and 63% of the atoms' spin on one Ni, it has 4 P at 2.25 Å, where Zn had 4 P at 2.34 Å.", "In HSE06 some of the charge is in a band at a charge of +2, so that state is left out.", "The level (+1/0) lies so near the valence-band top that the charge +1 may not be stable."]}, "run_times": {"this_property": ["Our DFT code, r²SCAN single point (8 atoms, 75 k-points): 6 s on 4 vCPUs (AMD EPYC).", "Our DFT code, HSE06 single point with band energies (8 atoms, 75 k-points, bands at 4 k-points): 61 s on 16 vCPUs (AMD EPYC).", "Our DFT code, r²SCAN single point with band energies (8 atoms, 128 k-points, bands at 4 k-points): 9 s on 4 vCPUs (AMD EPYC).", "Our DFT code, r²SCAN DFPT Γ-point phonons, permittivity and Born charges with their ground state (8 atoms, 5×5×5 k-mesh, further k-points of its own for the field's response): 15 s on 16 vCPUs (AMD EPYC).", "pydefect, finite-size charge corrections, 25 runs: 2 to 3 s each on 4 vCPUs (AMD EPYC), summing to 64 s.", "Its runs, timed or not, include those on the perfect crystal, and the semilocal search for the defect's structures."]}}